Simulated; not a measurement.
{"formula": "Mg2ZrN2", "space_group": "P-3m1", "property": "phonon-limited electrical resistivity", "method": {"name": "Harmonic phonons and their coupling to the electrons by linear response in r²SCAN, without spin–orbit coupling, and then the Boltzmann equation, whose result our own script scales to the converged plasma energy", "program": "dft", "known_error": "In our tests it gave 0.35 to 1.6 times the measured resistivities of 37 compounds, and typically 0.85 times."}, "notes": ["The mesh of phonons stands for a supercell 14 Å wide. The electrons' smearing of 0.4 eV, with which the phonons were calculated, can hide a weak charge-density wave. For the sums over the Fermi surface, the phonons and their coupling were interpolated onto a much denser mesh.", "The resistivity that is given without an axis is the inverse of the conductivity's mean over directions, the mean free path is a mean too, and the plasma energy a root mean square.", "In our tests on 20 superconductors, λ in r²SCAN was typically 1.5 times the value inferred from experiment."], "caution": "Some of these results are doubtful; see the notes after them.", "structure": {"cell": {"a": 3.19, "c": 7.717}, "sites": [["Mg", "2d", "1/3", "2/3", 0.3278], ["Zr", "1a", 0, 0, 0], ["N", "2d", "1/3", "2/3", 0.8348]], "relaxed_in": "r²SCAN+rVV10", "starting_structure": "a calculated one from the Alexandria database"}, "values": {"resistivity_300K_microohm_cm": 17, "resistivity_by_axis_300K_microohm_cm": {"a": 12, "c": 82}, "resistivity_rise_300K_percent_per_K": 0.47, "resistivity_77K_microohm_cm": 1.0, "resistivity_of_8nm_wire_along_best_of_three_axes_300K_microohm_cm": 25, "current_weighted_mean_free_path_300K_nm": 15, "drude_lifetime_300K_fs": 18, "electronic_thermal_conductivity_by_wiedemann_franz_300K_W_per_m_K": 44, "plasma_energy_eV": 4.0, "plasma_energy_by_axis_eV": {"a": 4.7, "c": 2.0}, "root_mean_square_fermi_speed_1e6_m_per_s": 0.6, "states_of_both_spins_at_fermi_level_per_eV_per_atom": 0.23, "electron_phonon_coupling_lambda": 0.34, "transport_electron_phonon_coupling": 0.29, "phonon_energy_below_which_half_of_the_transport_coupling_lies_meV": 40, "phonon_energy_below_which_half_of_the_resistivity_at_77K_lies_meV": 20}, "ground_state": {"method": "r²SCAN+rVV10", "program": "dft", "energy_above_hull_meV_per_atom": 97, "magnetic_order": "none"}, "notes_on_the_results": {"notes": ["The values aren't for the structure given, but for the one to which it relaxes again in r²SCAN without dispersion forces, where its volume is 0.6% larger.", "In μΩ cm, the resistivity is 1207 times the transport coupling, λ_tr, over the square of the plasma energy in eV, times 0.80 for how fully 300 K excites the phonons, and times 0.95 for the rest: the current favours the states that scatter least, and the bands change within kT of the Fermi level. The rise with temperature and the value at 77 K are by Ziman's formula, which at 77 K lay 10 to 80% above the full Boltzmann equation in our tests.", "The wire is a square one along a, the best of three directions at right angles, whose walls scatter every electron diffusely. Wires in other directions may differ: in our two tests on cubic metals, they gave up to 7% more in NiAl, and about twice as much in ReO₃.", "The mean free path isn't scaled to the converged plasma energy, and its convergence with the mesh for the Fermi surface wasn't checked. With an eighth of the points on the mesh for the Fermi surface, the resistivity comes out within 1%, and the wire's differs by under 1%. The full mesh's density of states is within 3% of the converged one. The phonons' own mesh wasn't refined. At q = (0, 0, 0.5) and q = (0.5, 0, 0.5) in the reciprocal axes of the cell that is given, where a distortion would double the primitive cell, the phonons are merely interpolated, so an instability there could be missed."]}, "run_times": {"this_property": ["r²SCAN single point, 2 runs (5 atoms): 2 s (144 k-points) and 7 s (1,701 k-points) on 4 vCPUs (Intel Xeon 6975P-C).", "r²SCAN relaxation, 2 runs (5 atoms, 5 steps): 10 s (1,701 k-points) and 11 s (576 k-points) on 4 vCPUs (Intel Xeon).", "r²SCAN DFPT electron–phonon coupling with its ground state, Boltzmann resistivity and Eliashberg equations (5 atoms, 288 k-points, 36-point q-mesh, 7,776-point fine k- and q-mesh): 17 min on 16 vCPUs (AMD EPYC).", "Together these used 4.5 vCPU-hours."]}}